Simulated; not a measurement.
{"formula": "CaAlSiH", "space_group": "P3m1", "property": "lattice thermal conductivity", "of": {"temperature_K": 300}, "method": {"name": "the phonons' Boltzmann equation with three-phonon, four-phonon and isotope scattering, and wave-like tunnelling between branches, on forces from r²SCAN", "program": "The DFT code, phono3py 4.13 and FourPhonon 1.3, with our own scripts for the force constants", "known_error": "In our test of r²SCAN near 300 K on 44 crystals that are bonded in three dimensions, it lay typically 13% above single crystals' measured values and 50% above polycrystals', and one in ten was off by a factor of 2. None of those was a metal or a magnet, or held hydrogen."}, "notes": ["The crystal is taken as perfectly ordered, and any mixing of its elements on one kind of site, as in a solid solution, would usually lower the conductivity, and greatly if their masses differ widely.", "The conductivity is a mean over directions, for the perfect lattice as it is at 0 K, whether or not that survives to this temperature.", "The force constants were fitted to the forces in 150 randomly displaced supercells, with Born charges found by perturbation theory with r²SCAN.", "The strongest bonds set the cubic forces' share, which says little of a loosely held atom.", "The carriers' medians are weighted by the heat that each mode carries, and that of the free path needn't be the product of the other two. These medians follow whichever modes still carry the heat, so more scattering can raise them.", "Branches are counted from the lowest at each wavevector.", "The phonons' mesh has 4,335 wavevectors, and a listed mode's share of the heat is that of all its equivalent wavevectors together. The modes nearest Γ also stand for the longer waves that the mesh misses, so their shares, and those of the lowest frequencies, depend on the mesh.", "Tunnelling between branches is in the conductivity, and is left out of the shares of the heat and of the medians.", "The grains' walls are taken to scatter every phonon. The values by axis within one grain include tunnelling.", "Hydrogen's zero-point motion is large, and its effect on the force constants is left out. In our test, r²SCAN gave LiH 1.5 times its measured conductivity, and NaH 3 times a pressed pellet's.", "Wavevectors q are in the reciprocal axes of the conventional cell."], "structure": {"cell": {"a": 4.126, "c": 4.732}, "sites": [["Ca", "1a", 0, 0, 0], ["Al", "1b", "1/3", "2/3", 0.4578], ["Si", "1c", "2/3", "1/3", 0.5671], ["H", "1b", "1/3", "2/3", 0.0916]], "relaxed_in": "r²SCAN", "starting_structure": "a calculated one from the Materials Project"}, "values": {"conductivity_W_per_m_K": 8.4, "conductivity_by_axis_W_per_m_K": {"a": 9.3, "b": 9.3, "c": 6.6}, "isotopically_pure_conductivity_W_per_m_K": 8.7, "conductivity_in_100_nm_grains_W_per_m_K": 6.5, "conductivity_by_axis_within_one_100_nm_grain_W_per_m_K": {"a": 7.3, "b": 7.3, "c": 5.0}, "frequency_below_which_heat_is_carried_in_100_nm_grains_cm-1": {"50%": 114, "90%": 215}, "percent_of_heat_by_the_lowest_three_branches_in_100_nm_grains": 73, "lattice_thermal_diffusivity_mm2_per_s": 4.9, "isochoric_heat_capacity_MJ_per_m3_K": 1.73, "heat_carriers": {"median_free_path_nm": 23, "median_speed_km_per_s": 3.2, "median_lifetime_ps": 6.6, "percent_of_heat_capacity_that_carries_half_the_heat": 4.0}, "frequency_below_which_heat_is_carried_cm-1": {"50%": 106, "90%": 202}, "percent_of_heat_by_frequency_cm-1": {"0 to 50": 14, "50 to 100": 30, "100 to 150": 34, "150 to 200": 11, "200 to 250": 3, "250 to 300": 1, "300 to 350": 2, "over 350": 4}, "percent_of_heat_by_branch": {"1": 24, "2": 28, "3": 27, "4": 4, "5": 7, "6": 4, "7 to 12": 7}, "modes_that_carry_the_most_heat": [{"branch": 3, "at": "q = (1/17, 0, 0)", "equivalent_wavevectors": 6, "frequency_cm-1": 45, "speed_km_per_s": 8.1, "lifetime_ps": 18, "percent_of_heat": 2.1}, {"branch": 3, "at": "q = (1/17, 0, 1/15)", "equivalent_wavevectors": 6, "frequency_cm-1": 48, "speed_km_per_s": 6.8, "lifetime_ps": 27, "percent_of_heat": 2.0}, {"branch": 3, "at": "q = (1/17, 1/17, 1/15)", "equivalent_wavevectors": 12, "frequency_cm-1": 80, "speed_km_per_s": 7.2, "lifetime_ps": 9.5, "percent_of_heat": 1.3}, {"branch": 1, "at": "q = (0, 1/17, 1/15)", "equivalent_wavevectors": 6, "frequency_cm-1": 26, "speed_km_per_s": 3.6, "lifetime_ps": 54, "percent_of_heat": 1.1}, {"branch": 2, "at": "q = (1/17, 0, 0)", "equivalent_wavevectors": 6, "frequency_cm-1": 25, "speed_km_per_s": 4.7, "lifetime_ps": 25, "percent_of_heat": 1.0}, {"branch": 3, "at": "q = (2/17, 1/17, 0)", "equivalent_wavevectors": 12, "frequency_cm-1": 110, "speed_km_per_s": 6.3, "lifetime_ps": 9.2, "percent_of_heat": 0.8}, {"branch": 3, "at": "q = (1/17, 1/17, 0)", "equivalent_wavevectors": 6, "frequency_cm-1": 75, "speed_km_per_s": 7.3, "lifetime_ps": 11, "percent_of_heat": 0.8}, {"branch": 3, "at": "q = (0, 0, 1/15)", "equivalent_wavevectors": 2, "frequency_cm-1": 26, "speed_km_per_s": 5.5, "lifetime_ps": 45, "percent_of_heat": 0.8}], "heat_capacity_weighted_anharmonic_linewidth_percent_of_frequency": 1.1, "cubic_forces_at_classical_thermal_displacements_percent_of_harmonic": 19, "four_phonon_percent_of_heat_carrying_phonons_scattering": 14, "tunnelling_percent_of_conductivity": 1}, "ground_state": {"method": "r²SCAN", "program": "dft", "energy_above_hull_meV_per_atom": 5, "magnetic_order": "none"}, "notes_on_the_results": {"notes": ["The conductivity would be 1% lower in the relaxation-time approximation.", "Our own correction for the longest sound waves, which phono3py's mesh samples poorly, gives 5% of the conductivity.", "No value is given without four-phonon scattering, since it came out over three times as high or unphysical, as can happen where a mode has almost no three-phonon decay on the mesh.", "By the fitted force constants, the lowest optical mode at Γ is 171 cm⁻¹, moving the atoms mostly perpendicular to c, with 58% of its kinetic energy on Ca, 23% on Si and 19% on Al; and the lowest mode of the waves that double the cell, at L, is 110 cm⁻¹, moving the atoms mostly along c, with 50% of its kinetic energy on Ca, 34% on Si and 15% on Al. A mode can be low because its atoms are heavy, so these shares needn't show which atom is held most loosely.", "A separate calculation of its harmonic spectrum, by frozen waves, found no imaginary mode at its own wavevectors.", "The remaining notes are on the crystal's structure and ground state.", "At its size, the gap in r²SCAN is typically 20 to 40% too narrow, by our tests, and can be under half the real one."]}, "run_times": {"this_property": ["Drawing of randomly displaced supercells: 1 s on 4 vCPUs (Intel Xeon).", "r²SCAN single point, 147 runs: from 4 s (16 atoms, 3×3×3 k-mesh) to 45 s (32 atoms, 36 k-points) on 4 vCPUs, summing to 24 min.", "r²SCAN single point (32 atoms, 18 k-points): 3 s on one H100 GPU.", "r²SCAN single point, 6 runs: from 4 s (32 atoms, 18 k-points) to 6 s (28 atoms, 16 k-points) on 16 vCPUs, summing to 29 s.", "r²SCAN DFPT permittivity and Born charges with their ground state (4 atoms, 448 k-points, 1,584-point k-mesh for the density and further k-points of its own for the field's response): 35 s on 4 vCPUs (Intel Xeon 6975P-C).", "phono3py and FourPhonon, phonon Boltzmann transport with three-phonon scattering and randomly sampled four-phonon processes, after a fit of force constants to given forces (4 atoms, 4,335 three-phonon q-points): 4.0 min on 16 vCPUs (AMD EPYC).", "Together these used 2.8 vCPU-hours and 3 s of an H100."]}}